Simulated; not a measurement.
{"formula": "TlGdW2O8", "space_group": "C2/c", "property": "band gap", "method": {"name": "HSE06, without phonons or spin–orbit coupling, but for the values that name the coupling", "program": "dft", "known_error": "In our tests on 35 oxides of early transition metals to which it gave over 4 eV, HSE06's gap was always wider than the measured one, mostly an edge of absorption, by 1.0 eV on average."}, "notes": ["HSE06's band edges were sought on its k-mesh, at points where the ground state's bands lie at or near their edges, and where its own levels pointed to a narrower gap. So a place that symmetry doesn't fix is usually taken from those bands, and is only rough.", "That is with the moments along c, and is only an estimate, since a magnet's band edges may be other states in the two methods.", "Coordinates of k are in the reciprocal axes of the conventional cell.", "The remaining notes are on the crystal's structure and ground state.", "r²SCAN can choose the wrong magnetic order, or give one to a crystal that really has none."], "caution": "The crystal's structure or ground state is in some doubt; see the notes after the results.", "structure": {"cell": {"a": 10.746, "b": 10.557, "c": 7.571, "beta": 130.64}, "sites": [["Tl", "4e", 0, 0.2056, 0.25], ["Gd", "4e", 0, 0.7728, 0.25], ["W", "8f", 0.1951, 0.4991, 0.733], ["O", "8f", 0.0245, 0.3936, 0.9725], ["O", "8f", 0.1295, 0.0793, 0.6909], ["O", "8f", 0.1889, 0.4283, 0.4406], ["O", "8f", 0.2286, 0.1566, 0.1303]], "relaxed_in": "r²SCAN", "starting_structure": "a calculated one from the Materials Project"}, "values": {"band_gap_eV": 4.33, "gap_type": "indirect", "valence_top_at": "zone-boundary point k = (0, 1, 0)", "conduction_bottom_at": "near k = (0, 1, 0.22)", "least_direct_gap_eV": 4.43, "least_direct_gap_at": "near k = (0.02, 1, −0.15)", "band_gap_with_spin_orbit_eV": 4.28}, "ground_state": {"method": "r²SCAN", "program": "dft", "energy_above_hull_meV_per_atom": 0, "band_gap_eV": 3.61, "band_gap_with_spin_orbit_eV": 3.56, "magnetic_order": "antiferromagnetic", "kind_of_order_is_decided_in_this_method": false}, "notes_on_the_results": {"notes": ["At their nearest, the two edges' k-points lie 0.24 Å⁻¹ apart.", "The gap with spin–orbit coupling is HSE06's, less the 0.05 eV that the coupling takes from the gap in r²SCAN on this structure.", "The remaining notes are on the crystal's structure and ground state.", "The magnetic order is undecided, since the lowest states are too close to rank with confidence."]}, "run_times": {"this_property": ["HSE06 single point with band energies (24 atoms, 16 k-points, bands at 4 k-points, spin-polarised): 99 s on 16 vCPUs (Intel Xeon)."]}}